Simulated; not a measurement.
{"formula": "TmCoSn", "space_group": "Pnma", "property": "Bader charges", "method": {"name": "r²SCAN, with Bader's analysis of the density", "program": "our DFT code", "known_error": "In our tests on ten compounds of lanthanides with 4f in the core, our DFT code's charge on the lanthanide was 0.03 to 0.08 e higher than VASP's, and no other element's differed by more."}, "notes": ["A Bader charge is not an oxidation state: in a salt it's usually smaller, and in an alloy it also counts how the atoms share the space.", "Our own script averages the atoms' charges, and gives any maximum of the density on a bond between two like atoms of a non-metal or metalloid to those atoms.", "Electrons between the atoms, as in an electride, count as an atom's unless the density has a maximum there.", "The values leave out spin–orbit coupling.", "The remaining notes are on the crystal's structure and ground state.", "Tm is calculated as trivalent, with its 4f electrons held in the core, so their moment and levels are left out. Its PAW file is pslibrary's, regenerated with an added f projector that was set by agreement with VASP.", "r²SCAN puts the magnetic metals Cr, Fe and Co too low in energy beside many of their compounds, so one that has been made can seem unstable, most of all where that element is among its competing phases.", "The ground state's values with spin–orbit coupling are our DFT code's without it, plus the changes that VASP finds in r²SCAN, since our DFT code can't add it with our PAW files that hold 4f electrons in the core.", "r²SCAN can give a metal moments that are too large, or that the real one lacks, and can choose the wrong order."], "caution": "The crystal's structure or ground state is in some doubt; see the notes after the results.", "structure": {"cell": {"a": 7.197, "b": 4.545, "c": 7.403}, "sites": [["Tm", "4c", 0.0227, 0.25, 0.2146], ["Co", "4c", 0.3418, 0.25, 0.9345], ["Sn", "4c", 0.2118, 0.25, 0.6024]], "relaxed_in": "r²SCAN", "starting_structure": "a calculated one from the Materials Project"}, "values": {"mean_charges_e": {"Tm": 1.51, "Co": -0.61, "Sn": -0.9}, "mean_basin_volumes_Å3": {"Tm": 16.4, "Co": 17.4, "Sn": 26.7}}, "ground_state": {"method": "r²SCAN", "program": "our DFT code", "energy_above_hull_meV_per_atom": 14, "magnetic_order_without_4f_moments": "antiferromagnetic"}, "notes_on_the_results": {"notes": ["The remaining notes are on the crystal's structure and ground state.", "Learned potentials relaxed some other structures of this formula and put them higher, and DFT didn't calculate them, so one may still be lower.", "A non-collinear magnetic order, of which none was calculated, is likely to be lower."]}, "run_times": {"this_property": ["Our DFT code, r²SCAN single point with Bader charges (12 atoms, 350 k-points, spin-polarised): 77 s on 16 vCPUs (AMD EPYC)."]}}